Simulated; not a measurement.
{"material": "C2/c Pd₅B₂(100) on P2₁/m Pt₆Si₅(001)", "family": "joints between two conductors", "design": {"substrate": "Pt6Si5", "film": "Pd5B2", "fit": 1}, "method": "One abrupt interface between two stoichiometric slabs in vacuum, at 0 K, with the film strained to the substrate. Indices are on the axes of each space group's standard setting. Each crystal was relaxed beforehand in r²SCAN+rVV10 in VASP. The learned potential PET-MAD ranked its faces and endings, and with D3 chose the arrangement, and but for magnetic metals and some other magnets set the film's thinning and inner displacements and each slab's far face, which DFT holds as they are. r²SCAN+rVV10 in our DFT code (PAW, 480 eV, dipole correction) relaxed up to 6 Å on each side of the interface, and the same atoms of each slab alone, for up to three pairs of endings. The values are those of the pair with the highest work of separation less the cost of its two cuts, which is the potential's less what the bare slabs gain in DFT.", "check_against_measurements": {"summary": "The works were compared with published values for 30 pairs. The 6 pairs of solid elements, whose values rest on estimated surface energies, were 0.27 J/m² off (root mean square), but the 24 of a metal on a carbide, nitride or boride, mostly measured as liquid drops and then raised by 28% (the median by which the solid metals' calculated surface energies exceed their liquids' measured surface tensions), were 1.3 J/m² too high on average, and their differences hardly beat predicting none (1.15 against 1.26 J/m²). The work functions of 41 faces, nearly all of elements, were 0.31 eV off, and 0.11 eV too low on average. Works between other compounds, and the distance, are unchecked. About a fifth of the library was added after this comparison: most of its magnets, ordered alloys and semimetals, every crystal of over 24 atoms, and those with Pr, Nd or a noble gas.", "properties": {"work of separation": {"bar": "missed, with an error in a change of 1.18 J/m², against a bar of 0.45 and 1.44 for predicting no change", "least_change_taken_as_resolved": "1.45 J/m²"}, "contact potential": {"bar": "missed, with an error in a change of 0.41 eV, against a bar of 0.30 and 0.82 for predicting no change", "least_change_taken_as_resolved": "0.45 eV"}}}, "warnings": ["Nothing tests how far the two crystals would react in time, or whether this interface could be grown. Other faces, endings or oxygen contents can give very different values."], "caution": "Some of these results are doubtful; see the notes after them.", "substrate": {"formula": "Pt6Si5", "space_group": "P2_1/m", "lattice_lengths_A": [6.174, 3.518, 15.455], "face": "(001)", "cells_in_the_ending": 1, "outer_planes_before_relaxing": "Si, PtSi at 0.8 Å, Pt₂ at 2.5 Å", "on_the_relaxed_bare_face": "each element's outermost atom lies at a depth of 0.0 Å for Si and 0.6 Å for Pt", "bare_work_function_eV": 5.1}, "film": {"formula": "Pd5B2", "space_group": "C2/c", "lattice_lengths_A": [12.818, 4.963, 5.477], "face": "(100)", "cells_in_the_ending": 1, "outer_planes_before_relaxing": "Pd₂, Pd₂B₂ at 1.3 Å, Pd₂ at 2.7 Å", "on_the_relaxed_bare_face": "each element's outermost atom lies at a depth of 0.0 Å for Pd and 1.5 Å for B", "note": "The lattice lengths are the unstrained crystal's, and the bare levels the strained film's.", "bare_work_function_eV": 4.88}, "fit": "4 cells of Pd₅B₂(100) on 5 of Pt₆Si₅(001), with [011] along [1-10], in 108.6 Å² and 222 atoms; the film is strained by +4.0% and −3.9% in the plane and +0.5% along its normal", "values": {"work_of_separation_J_per_m2": 3.37, "shortest_distance_across_A": 2.27, "contact_potential_eV": -0.22}, "standard_errors": {}, "definitions": {"work_of_separation_J_per_m2": "The energy to part the interface into two relaxed slabs, with the film still strained.", "shortest_distance_across_A": "The shortest distance between an atom of the substrate and one of the film.", "contact_potential_eV": "The film's work function less the substrate's, on the bare faces that join."}, "search": ["the learned potential PET-MAD, with D3's dispersion, relaxed 126 placings of 9 pairs of endings, and has a work of separation of 3.54 J/m² for this one", "Pt₆Si₅ ends, before relaxing and in one cell of its face, in Si, PtSi at 0.8 Å, Pt₂ at 2.5 Å", "Pd₅B₂ ends, before relaxing and in one cell of its face, in Pd₂, Pd₂B₂ at 1.3 Å, Pd₂ at 2.7 Å"], "other_endings": ["in the same DFT with Pt₆Si₅ ending in Pt, PtSi at 0.4 Å, Si at 1.7 Å, PtSi at 2.6 Å, which ranks 0.16 J/m² behind: contact potential −0.32 eV and work of separation 3.10 J/m², with a bare work function of 5.20 eV for Pt₆Si₅ and Pd–Si nearest across (its joined cell's furthest atom, of Pd, moved 1.44 Å; less sure, for a rearranged joined cell and a rearranged bare slab)", "in the same DFT with Pd₅B₂ ending in Pd₂, Pd₂B₂ at 1.4 Å, Pd₂ at 2.7 Å, which ranks 0.20 J/m² behind: contact potential −0.86 eV and work of separation 3.20 J/m², with a bare work function of 4.25 eV for Pd₅B₂ and Pd–Si nearest across (its joined cell's furthest atom, of Si, moved 1.10 Å)"], "bonding": "shortest distance across 2.27 Å (Pd–Si, the film's atom first); contacts within 1.17 times their covalent radii and 0.7 Å of both atoms' shortest: Pd–Si 23.0 per nm² at 2.27–2.88 Å, Pd–Pt 10.1 per nm² at 2.69–3.01 Å", "structure": {"cell_A": [[3.518, 6.174, 0.0], [-14.072, 6.174, 0.0], [0.0, 0.0, 40.32]], "symbols": "Pt Si Pt Pt Si Pt Si Pt Si Pt Pt Si Si Pt Pt Si Si Pt Pt Si Pt Si Pt Si Pt Pt Si Pt Si Pt Si Pt Pt Si Si Pt Pt Si Si Pt Pt Si Pt Si Pt Si Pt Pt Si Pt Si Pt Si Pt Pt Si Si Pt Pt Si Si Pt Pt Si Pt Si Pt Si Pt Pt Si Pt Si Pt Si Pt Pt Si Si Pt Pt Si Si Pt Pt Si Pt Si Pt Si Pt Pt Si Pt Si Pt Si Pt Pt Si Si Pt Pt Si Si Pt Pt Si Pt Si Pd Pd B B Pd Pd Pd Pd B B Pd Pd Pd Pd Pd Pd B B Pd Pd Pd Pd B B Pd Pd Pd Pd Pd Pd B B Pd Pd Pd Pd B B Pd Pd Pd Pd Pd Pd B B Pd Pd Pd Pd B B Pd Pd Pd Pd Pd Pd B B Pd Pd Pd Pd B B Pd Pd Pd Pd Pd Pd B B Pd Pd Pd Pd B B Pd Pd Pd Pd Pd Pd B B Pd Pd Pd Pd B B Pd Pd Pd Pd Pd Pd B B Pd Pd Pd Pd B B Pd Pd Pd Pd", "substrate_atoms": 110, "positions_from_the_learned_potential_A": [[-7.91, 8.81, 6.87], [-9.67, 10.35, 6.86], [-9.67, 6.5, 7.3], [-7.92, 10.96, 8.82], [-7.91, 7.12, 8.87], [-9.67, 8.68, 9.17], [-9.67, 10.62, 10.53], [-11.44, 6.0, 11.33], [-9.67, 7.86, 11.37], [-9.67, 10.45, 12.92], [-7.92, 8.12, 13.0], [-11.43, 5.73, 13.83], [-9.67, 8.8, 14.69], [-9.68, 11.07, 15.72], [-7.93, 7.4, 15.68], [-7.92, 9.76, 16.81], [-9.64, 6.58, 17.54], [-9.7, 10.16, 18.58], [-7.83, 7.99, 18.37], [-7.83, 10.72, 20.27], [-9.8, 6.45, 20.04], [-7.85, 7.76, 20.7], [-4.39, 8.81, 6.87], [-6.15, 10.35, 6.86], [-6.15, 6.5, 7.3], [-7.92, 4.78, 8.82], [-4.39, 7.12, 8.87], [-6.15, 8.68, 9.17], [-9.67, 4.45, 10.53], [-7.92, 6.0, 11.33], [-6.16, 7.86, 11.37], [-9.67, 4.27, 12.92], [-4.4, 8.12, 13.0], [-7.92, 5.73, 13.83], [-6.16, 8.8, 14.69], [-9.71, 4.93, 15.67], [-4.4, 7.38, 15.67], [-7.95, 3.52, 16.66], [-6.12, 6.55, 17.54], [-9.56, 4.25, 18.44], [-4.37, 8.0, 18.36], [-7.91, 4.84, 20.24], [-5.95, 6.39, 20.06], [-4.23, 8.0, 20.76], [-4.39, 2.64, 6.87], [-6.15, 4.18, 6.86], [-2.63, 6.5, 7.3], [-4.4, 4.78, 8.82], [-0.87, 7.12, 8.87], [-2.63, 8.68, 9.17], [-6.16, 4.45, 10.53], [-4.4, 6.0, 11.33], [-2.64, 7.86, 11.37], [-6.16, 4.27, 12.92], [-4.4, 1.94, 13.0], [-4.4, 5.73, 13.83], [-2.64, 8.8, 14.69], [-6.17, 4.96, 15.64], [-0.88, 7.39, 15.73], [-4.39, 3.65, 16.58], [-2.54, 6.67, 17.54], [-6.41, 4.26, 18.4], [-4.29, 2.23, 18.38], [-4.35, 4.43, 19.79], [-2.32, 6.78, 19.96], [-4.13, 2.1, 20.86], [-11.43, 8.81, 6.87], [0.89, 4.18, 6.86], [-13.19, 6.5, 7.3], [2.64, 4.78, 8.82], [-11.43, 7.12, 8.87], [0.88, 2.51, 9.17], [0.88, 4.45, 10.53], [2.64, 6.0, 11.33], [0.88, 1.69, 11.37], [0.88, 4.27, 12.92], [-11.43, 8.12, 13.0], [2.64, 5.73, 13.83], [0.88, 2.62, 14.69], [0.88, 4.92, 15.74], [-11.45, 7.37, 15.64], [-11.46, 9.73, 16.72], [-13.18, 6.48, 17.53], [0.79, 4.03, 18.64], [-11.46, 7.99, 18.29], [2.57, 5.04, 20.36], [-13.04, 6.3, 19.94], [-10.98, 8.85, 20.41], [-0.87, 2.64, 6.87], [-2.63, 4.18, 6.86], [0.89, 6.5, 7.3], [-0.88, 4.78, 8.82], [-0.87, 0.95, 8.87], [-2.63, 2.51, 9.17], [-2.64, 4.45, 10.53], [-0.88, 6.0, 11.33], [-2.64, 1.69, 11.37], [-2.64, 4.27, 12.92], [-0.88, 1.94, 13.0], [-0.88, 5.73, 13.83], [-2.64, 2.62, 14.69], [-2.6, 4.95, 15.7], [-0.89, 1.19, 15.67], [-0.84, 3.52, 16.71], [0.88, 6.66, 17.46], [-2.32, 4.36, 18.55], [-0.81, 1.8, 18.37], [-0.85, 4.8, 20.41], [0.78, 6.53, 19.8], [0.12, 2.39, 20.47], [-9.31, 11.63, 33.46], [-9.78, 5.21, 33.36], [-11.27, 6.66, 32.95], [-9.46, 9.69, 32.9], [-9.88, 7.85, 32.12], [-7.56, 9.38, 32.09], [-11.22, 5.75, 30.97], [-10.06, 10.39, 30.93], [-9.93, 6.77, 29.67], [-8.37, 10.29, 29.65], [-13.72, 6.69, 29.54], [-6.14, 9.86, 29.56], [-10.14, 10.43, 28.24], [-11.24, 5.68, 28.31], [-7.61, 9.39, 27.22], [-9.96, 7.87, 27.19], [-9.72, 4.7, 26.86], [-13.07, 5.8, 26.85], [-10.58, 10.66, 25.48], [-11.51, 5.4, 25.51], [-5.9, 9.6, 24.81], [0.35, 0.94, 24.61], [-10.06, 9.64, 23.76], [-11.9, 6.45, 23.72], [-9.27, 11.15, 22.55], [-10.15, 5.72, 22.83], [-0.98, 0.76, 21.98], [-7.14, 9.31, 22.22], [-2.27, 8.54, 33.46], [-2.75, 2.12, 33.36], [-4.23, 3.57, 32.95], [-2.43, 6.61, 32.9], [-2.84, 4.76, 32.12], [-0.53, 6.29, 32.09], [-4.19, 2.66, 30.97], [-3.02, 7.3, 30.93], [-2.9, 3.69, 29.67], [-1.33, 7.21, 29.65], [-6.68, 3.6, 29.54], [0.89, 6.78, 29.56], [-3.11, 7.35, 28.24], [-4.21, 2.6, 28.31], [-0.57, 6.29, 27.21], [-2.91, 4.77, 27.18], [-2.69, 1.6, 26.84], [-6.08, 2.72, 26.82], [-3.51, 7.52, 25.42], [-4.47, 2.3, 25.55], [1.16, 6.51, 24.81], [-6.73, 4.07, 24.71], [-3.04, 6.28, 23.68], [-5.03, 3.34, 23.76], [-2.32, 7.93, 22.64], [-3.18, 2.59, 22.97], [-8.0, 3.64, 22.2], [-0.18, 6.11, 22.31], [-0.52, 3.91, 33.46], [-11.54, 9.84, 33.36], [1.04, 5.12, 32.95], [-0.67, 1.97, 32.9], [2.44, 6.3, 32.12], [-12.84, 7.84, 32.09], [1.09, 4.2, 30.97], [-1.26, 2.67, 30.93], [2.38, 5.23, 29.67], [0.43, 2.58, 29.65], [-1.4, 5.14, 29.54], [-11.42, 8.32, 29.56], [-1.35, 2.72, 28.24], [1.07, 4.14, 28.31], [-12.88, 7.82, 27.19], [2.38, 6.32, 27.21], [-11.47, 9.32, 26.81], [-0.77, 4.26, 26.85], [-1.75, 2.88, 25.49], [0.82, 3.81, 25.54], [-11.16, 8.11, 24.73], [-1.42, 5.5, 24.71], [-1.35, 1.79, 23.74], [0.45, 4.85, 23.8], [-0.52, 3.4, 22.6], [2.2, 4.25, 22.78], [-2.8, 5.08, 21.99], [-12.35, 7.82, 22.12], [-7.55, 7.0, 33.46], [-4.51, 6.75, 33.36], [-5.99, 8.2, 32.95], [-7.71, 5.06, 32.9], [-4.6, 9.39, 32.12], [-5.8, 4.75, 32.09], [-5.94, 7.29, 30.97], [-8.3, 5.76, 30.93], [-4.66, 8.32, 29.67], [-6.61, 5.66, 29.65], [-8.44, 8.23, 29.54], [-4.38, 5.23, 29.56], [-8.38, 5.8, 28.24], [-5.97, 7.23, 28.31], [-5.82, 4.73, 27.22], [-4.66, 9.39, 27.19], [-4.43, 6.23, 26.79], [-7.8, 7.37, 26.88], [-8.83, 6.02, 25.52], [-6.22, 6.91, 25.57], [-4.14, 4.93, 24.75], [-8.45, 8.65, 24.73], [-8.46, 4.93, 23.81], [-6.63, 7.95, 23.81], [-7.45, 6.38, 22.71], [-4.89, 7.07, 22.89], [-9.66, 8.3, 22.22], [-5.39, 4.37, 21.96]], "relaxed_positions_A": [[-7.91, 8.81, 6.87], [-9.67, 10.35, 6.86], [-9.67, 6.5, 7.3], [-7.92, 10.96, 8.82], [-7.91, 7.12, 8.87], [-9.67, 8.68, 9.17], [-9.67, 10.62, 10.53], [-11.44, 6.0, 11.33], [-9.67, 7.86, 11.37], [-9.67, 10.45, 12.92], [-7.92, 8.12, 13.0], [-11.43, 5.73, 13.83], [-9.67, 8.8, 14.69], [-9.7, 11.1, 15.69], [-7.9, 7.37, 15.65], [-7.95, 9.67, 16.68], [-9.65, 6.46, 17.59], [-9.59, 10.23, 18.45], [-7.88, 7.91, 18.34], [-7.85, 10.92, 20.45], [-9.5, 6.31, 20.11], [-7.78, 7.93, 20.68], [-4.39, 8.81, 6.87], [-6.15, 10.35, 6.86], [-6.15, 6.5, 7.3], [-7.92, 4.78, 8.82], [-4.39, 7.12, 8.87], [-6.15, 8.68, 9.17], [-9.67, 4.45, 10.53], [-7.92, 6.0, 11.33], [-6.16, 7.86, 11.37], [-9.67, 4.27, 12.92], [-4.4, 8.12, 13.0], [-7.92, 5.73, 13.83], [-6.16, 8.8, 14.69], [-9.69, 4.92, 15.69], [-4.37, 7.38, 15.68], [-7.91, 3.61, 16.66], [-6.08, 6.59, 17.53], [-9.97, 4.17, 18.51], [-4.39, 8.15, 18.35], [-7.94, 4.34, 19.86], [-6.0, 6.45, 20.05], [-4.31, 8.0, 20.79], [-4.39, 2.64, 6.87], [-6.15, 4.18, 6.86], [-2.63, 6.5, 7.3], [-4.4, 4.78, 8.82], [-0.87, 7.12, 8.87], [-2.63, 8.68, 9.17], [-6.16, 4.45, 10.53], [-4.4, 6.0, 11.33], [-2.64, 7.86, 11.37], [-6.16, 4.27, 12.92], [-4.4, 1.94, 13.0], [-4.4, 5.73, 13.83], [-2.64, 8.8, 14.69], [-6.14, 4.97, 15.62], [-0.87, 7.38, 15.7], [-4.35, 3.64, 16.6], [-2.55, 6.7, 17.51], [-6.12, 4.28, 18.33], [-4.27, 2.13, 18.38], [-4.27, 4.53, 19.94], [-2.47, 6.72, 19.93], [-4.17, 2.03, 20.81], [-11.43, 8.81, 6.87], [0.89, 4.18, 6.86], [-13.19, 6.5, 7.3], [2.64, 4.78, 8.82], [-11.43, 7.12, 8.87], [0.88, 2.51, 9.17], [0.88, 4.45, 10.53], [2.64, 6.0, 11.33], [0.88, 1.69, 11.37], [0.88, 4.27, 12.92], [-11.43, 8.12, 13.0], [2.64, 5.73, 13.83], [0.88, 2.62, 14.69], [0.92, 4.92, 15.74], [-11.44, 7.36, 15.66], [-11.4, 9.72, 16.78], [-13.14, 6.49, 17.54], [0.84, 4.03, 18.56], [-11.35, 7.94, 18.34], [2.56, 5.06, 20.43], [-13.12, 6.36, 19.95], [-11.08, 8.93, 20.42], [-0.87, 2.64, 6.87], [-2.63, 4.18, 6.86], [0.89, 6.5, 7.3], [-0.88, 4.78, 8.82], [-0.87, 0.95, 8.87], [-2.63, 2.51, 9.17], [-2.64, 4.45, 10.53], [-0.88, 6.0, 11.33], [-2.64, 1.69, 11.37], [-2.64, 4.27, 12.92], [-0.88, 1.94, 13.0], [-0.88, 5.73, 13.83], [-2.64, 2.62, 14.69], [-2.58, 4.95, 15.7], [-0.87, 1.2, 15.66], [-0.82, 3.53, 16.69], [0.9, 6.66, 17.44], [-2.34, 4.34, 18.52], [-0.8, 1.82, 18.35], [-0.85, 4.8, 20.37], [0.8, 6.51, 19.78], [0.12, 2.46, 20.48], [-9.32, 11.62, 33.48], [-9.8, 5.19, 33.38], [-11.28, 6.65, 32.98], [-9.48, 9.68, 32.93], [-9.89, 7.84, 32.14], [-7.58, 9.37, 32.11], [-11.24, 5.73, 30.99], [-10.07, 10.38, 30.95], [-9.95, 6.76, 29.69], [-8.38, 10.28, 29.67], [-13.73, 6.67, 29.56], [-6.16, 9.85, 29.59], [-10.16, 10.42, 28.26], [-11.26, 5.67, 28.33], [-7.6, 9.37, 27.25], [-9.99, 7.87, 27.23], [-9.74, 4.69, 26.84], [-13.11, 5.81, 26.89], [-10.59, 10.68, 25.49], [-11.53, 5.41, 25.55], [-5.89, 9.61, 24.82], [0.32, 0.97, 24.67], [-10.1, 9.64, 23.75], [-11.97, 6.46, 23.78], [-9.33, 11.2, 22.56], [-10.19, 5.79, 22.86], [-1.0, 0.81, 21.98], [-7.19, 9.39, 22.32], [-2.29, 8.53, 33.48], [-2.76, 2.11, 33.38], [-4.25, 3.56, 32.98], [-2.44, 6.59, 32.93], [-2.85, 4.75, 32.14], [-0.54, 6.28, 32.11], [-4.2, 2.65, 30.99], [-3.04, 7.29, 30.95], [-2.91, 3.67, 29.69], [-1.34, 7.2, 29.67], [-6.7, 3.59, 29.56], [0.88, 6.76, 29.59], [-3.12, 7.33, 28.26], [-4.22, 2.58, 28.33], [-0.57, 6.28, 27.24], [-2.94, 4.78, 27.21], [-2.7, 1.6, 26.82], [-6.1, 2.71, 26.86], [-3.54, 7.54, 25.45], [-4.5, 2.3, 25.56], [1.15, 6.53, 24.8], [-6.75, 4.1, 24.7], [-3.05, 6.36, 23.71], [-5.05, 3.35, 23.77], [-2.37, 7.98, 22.59], [-3.24, 2.6, 22.93], [-8.06, 3.76, 22.1], [-0.22, 6.13, 22.29], [-0.53, 3.9, 33.48], [-11.56, 9.83, 33.38], [1.03, 5.1, 32.98], [-0.68, 1.96, 32.93], [2.42, 6.29, 32.14], [-12.85, 7.82, 32.11], [1.08, 4.19, 30.99], [-1.28, 2.66, 30.95], [2.37, 5.22, 29.69], [0.42, 2.56, 29.67], [-1.42, 5.13, 29.56], [-11.43, 8.31, 29.59], [-1.36, 2.7, 28.26], [1.06, 4.13, 28.33], [-12.88, 7.81, 27.22], [2.34, 6.33, 27.24], [-11.49, 9.32, 26.81], [-0.8, 4.26, 26.9], [-1.78, 2.91, 25.49], [0.79, 3.83, 25.57], [-11.18, 8.12, 24.75], [-1.44, 5.56, 24.74], [-1.36, 1.83, 23.74], [0.37, 4.88, 23.84], [-0.57, 3.44, 22.6], [2.14, 4.28, 22.86], [-2.8, 5.11, 22.05], [-12.36, 7.85, 22.15], [-7.57, 6.99, 33.48], [-4.52, 6.74, 33.38], [-6.01, 8.19, 32.98], [-7.72, 5.05, 32.93], [-4.61, 9.38, 32.14], [-5.82, 4.74, 32.11], [-5.96, 7.28, 30.99], [-8.31, 5.75, 30.95], [-4.67, 8.3, 29.69], [-6.62, 5.65, 29.67], [-8.45, 8.22, 29.56], [-4.4, 5.22, 29.59], [-8.4, 5.79, 28.26], [-5.98, 7.21, 28.33], [-5.83, 4.71, 27.23], [-4.69, 9.4, 27.23], [-4.45, 6.23, 26.8], [-7.85, 7.36, 26.91], [-8.86, 6.03, 25.51], [-6.25, 6.91, 25.59], [-4.14, 4.95, 24.75], [-8.48, 8.68, 24.77], [-8.47, 4.97, 23.78], [-6.69, 7.96, 23.86], [-7.5, 6.47, 22.65], [-4.94, 7.12, 22.94], [-9.67, 8.34, 22.16], [-5.43, 4.47, 22.02]], "largest_force_eV_per_A": 0.064}, "notes_on_the_results": {"warnings": ["The joined cell has rearranged, moving an atom of Si in Pt₆Si₅ by 1.3 Å and an atom of Pd in Pd₅B₂ by 1.3 Å, and another search could end elsewhere.", "Alone, the slab of Pd₅B₂ has rearranged, moving an atom of Pd by 1.2 Å, much as in the joined cell. Its bare levels are that slab's, and the work is measured against it."]}, "run_times": ["structure search with the learned potential PET-MAD and D3 (222 atoms): 1,059 s on 16 vCPUs (AMD EPYC).", "r²SCAN+rVV10 relaxation of a slab in our DFT code, 7 runs (110 to 222 atoms): 117 to 1,049 s each on 16 vCPUs (Intel Xeon).", "r²SCAN+rVV10 single point of a slab in our DFT code, 3 runs (222 atoms): 455 to 563 s each on 60 vCPUs (Intel Xeon).", "r²SCAN+rVV10 single point of a slab in our DFT code, 4 runs (110 to 112 atoms): 116 to 203 s each on 16 vCPUs (Intel Xeon)."]}